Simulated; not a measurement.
{"formula": "Cs2LiAlP2", "space_group": "Ibam", "property": "Bader charges", "method": {"name": "r²SCAN+rVV10, with Bader's analysis of the density", "program": "our DFT code", "known_error": "In our tests on over 100 crystals, our DFT code's and VASP's mean charges of an element differed by 0.01 e in the median, and by about 0.3 e at most, in perchlorates, where our DFT code's match a calculation with all the electrons."}, "notes": ["A Bader charge is not an oxidation state: in a salt it's usually smaller, and in an alloy it also counts how the atoms share the space.", "Our own script averages the atoms' charges, and gives any maximum of the density on a bond between two like atoms of a non-metal or metalloid to those atoms.", "The remaining notes are on the crystal's structure and ground state.", "The gap in r²SCAN+rVV10 is typically 20 to 30% too narrow, by our tests."], "values": {"mean_charges_e": {"Cs": 0.69, "Li": 0.87, "Al": 2.11, "P": -2.18}, "mean_basin_volumes_Å3": {"Cs": 36.0, "Li": 3.9, "Al": 6.5, "P": 38.6}}, "structure": {"cell": {"a": 6.274, "b": 16.487, "c": 6.168}, "sites": [["Cs", "8j", 0.2243, 0.1748, 0], ["Li", "4a", 0, 0, 0.25], ["Al", "4b", 0.5, 0, 0.25], ["P", "8j", 0.2186, 0.4229, 0]], "relaxed_in": "r²SCAN+rVV10", "starting_structure": "a calculated one, made by putting other elements into a structure from the Materials Project or the Crystallography Open Database and relaxing it with the learned potential PET-OMat"}, "ground_state": {"method": "r²SCAN+rVV10", "program": "our DFT code", "energy_above_hull_meV_per_atom": 0, "magnetic_order": "none"}, "run_times": {"this_property": ["Our DFT code, r²SCAN+rVV10 single point with Bader charges (12 atoms, 120 k-points): 40 s on 4 vCPUs (Intel Xeon)."]}}